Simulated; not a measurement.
{"formula": "YCrGeO5", "space_group": "Pbam", "property": "lattice thermal conductivity", "of": {"temperature_K": 300}, "method": {"name": "the phonons' Boltzmann equation with three-phonon, four-phonon and isotope scattering but none by spins, and wave-like tunnelling between branches, on forces from r²SCAN+U", "program": "The DFT code, phono3py 4.13 and FourPhonon 1.3, with our own scripts for the force constants", "known_error": "Our test against measurement left out runs that failed such a check."}, "notes": ["The crystal is taken as perfectly ordered, and any mixing of its elements on one kind of site, as in a solid solution, would usually lower the conductivity, and greatly if their masses differ widely.", "The forces are those of the antiferromagnetic state that was calculated, at 0 K. Heat that the spins carry is left out, and so is their scattering of phonons. That scattering would lower the lattice's part, above all where the spins are disordered. In our test at 300 K, MnF₂, MnO and MnTe, and NiO and Fe₂O₃ with a U, came out at 0.7 to 1.4 times their measured conductivities, but Cr₂O₃ at 3.4 times.", "An element's sites are numbered in the order in which the structure lists them.", "Wavevectors q are in the reciprocal axes of the conventional cell.", "The remaining notes are on the crystal's structure and ground state.", "In our tests on oxides, the gap in r²SCAN with a U missed measured ones by 0.5 eV on average, and was about as often too wide as too narrow.", "r²SCAN+U can choose the wrong magnetic order, or give one to a crystal that really has none."], "caution": "Some of these results are doubtful; see the notes after them.", "values": {"conductivity_W_per_m_K": null}, "structure": {"cell": {"a": 7.365, "b": 8.424, "c": 5.688}, "sites": [["Y", "4g", 0.1447, 0.3259, 0], ["Cr", "4e", 0, 0, 0.2522], ["Ge", "4h", 0.1136, 0.644, 0.5], ["O", "4f", 0, 0.5, 0.2872], ["O", "4g", 0.1693, 0.0556, 0], ["O", "4h", 0.1622, 0.0768, 0.5], ["O", "8i", 0.1056, 0.783, 0.252]], "relaxed_in": "r²SCAN+U (U = 1 eV on Cr)", "starting_structure": "a calculated one from the Materials Project"}, "ground_state": {"method": "r²SCAN+U", "program": "dft", "energy_above_hull_meV_per_atom": 0, "magnetic_order": "antiferromagnetic"}, "notes_on_the_results": {"notes": ["The conductivity isn't settled, since the mesh of phonons is too coarse for it.", "The solution itself came to 7.87 W/(m K), as a mean over directions. That and the figures below may be far off, and count as no values. The force constants were fitted to the forces in 46 randomly displaced supercells, with Born charges found by perturbation theory with PBEsol+U, on the crystal as relaxed in that, with a U of 2.8 eV on Cr.", "By direction, the solution came to 6.29 W/(m K) along a, 9.11 along b and 8.21 along c.", "The heat capacity is 2.73 MJ/(m³ K). In displacements as large as classical thermal motion's, the cubic forces are 14% of the harmonic ones. The strongest bonds set that figure, which says little of a loosely held atom. Over all the modes, most of which carry little heat, the phonons' widths are on average 1.7% of their frequencies. Four-phonon collisions make 5% of the scattering of those that carry the heat.", "Half of the heat is carried by phonons below 74 cm⁻¹, and nine tenths below 212, in a spectrum that reaches 869 and whose widest gap runs from 740 to 818. Half is carried by free paths of over 50 nm, in modes that hold 0.50% of the heat capacity. Half is carried by phonons that are faster than 3.7 km/s, and half by those that live longer than 12 ps. These medians follow whichever modes still carry the heat, so more scattering can raise them.", "By frequency, in steps of 50 cm⁻¹ from zero, the shares of the heat are 23, 47, 14, 6, 3, 2 and 1%, with 4% above 350. By branch, counted from the lowest at each wavevector, the first 6 carry 26, 25, 22, 4, 2 and 2%, and the other 90 together 20%.", "These are the 8 modes with the largest shares of the heat on this mesh of 175 wavevectors, each with its number of equivalent wavevectors, its frequency, speed and lifetime, and their joint share: branch 3 at q = (0, 1/5, 0), ×2, 65 cm⁻¹, 7.8 km/s, 28 ps, 5.3%; branch 3 at q = (0, 0, 1/7), ×2, 64 cm⁻¹, 7.5 km/s, 22 ps, 4.1%; branch 3 at q = (0, 1/5, 1/7), ×4, 83 cm⁻¹, 6.9 km/s, 13 ps, 3.6%; branch 2 at q = (0, 1/5, 0), ×2, 35 cm⁻¹, 4.2 km/s, 63 ps, 3.6%; branch 1 at q = (1/5, 0, 1/7), ×4, 45 cm⁻¹, 3.5 km/s, 48 ps, 3.5%; branch 2 at q = (0, 1/5, 1/7), ×4, 53 cm⁻¹, 4.5 km/s, 27 ps, 3.1%; branch 2 at q = (1/5, 0, 0), ×2, 39 cm⁻¹, 4.2 km/s, 44 ps, 2.9%; branch 1 at q = (1/5, 1/5, 1/7), ×8, 53 cm⁻¹, 3.6 km/s, 22 ps, 2.9%. The modes nearest Γ also stand for the longer waves that the mesh misses, so their shares, and those of the lowest frequencies, depend on the mesh.", "It would be 5% higher without four-phonon scattering, 1% higher with one isotope of each element, and the same by relaxation times. Tunnelling between modes gives 8% of it, or 0.63 W/(m K), which is left out of the shares of the heat above. Our own correction for the longest sound waves, which phono3py's mesh samples poorly, gives 18% of the conductivity. In grains of 100 nm, whose walls scatter every phonon, it is 5.02 W/(m K), or 64% as much. That includes 0.63 W/(m K) of tunnelling, which was calculated again with the walls' scattering added to the modes' widths. Of the heat in those grains, tunnelling aside, half is carried below 91 cm⁻¹ and nine tenths below 273, and the lowest three branches carry 58%. With tunnelling, the conductivity within such a grain is 4.04 W/(m K) along a, 5.71 along b and 5.31 along c. Tunnelling isn't calculated again for the mean values without four-phonon scattering and with one isotope of each element, but is held at 0.63 W/(m K).", "By the fitted force constants, the lowest optical mode at Γ is 107 cm⁻¹, with 53% of its kinetic energy on O (26% on O3 and 17% on O1), 19% on Y, 18% on Cr and 10% on Ge; and the lowest mode of the waves that double the cell, at q = (0, 1/2, 0), is 72 cm⁻¹, moving the atoms mostly along c, with 33% of its kinetic energy on Y, 26% on Ge, 25% on O (11% on O4) and 15% on Cr. A mode can be low because its atoms are heavy, so these shares needn't show which atom is held most loosely.", "A separate calculation of its harmonic spectrum, by frozen waves, found no imaginary mode at its own wavevectors."]}, "run_times": {"this_property": ["Drawing of randomly displaced supercells: 3 s on 4 vCPUs (AMD EPYC).", "r²SCAN+U single point, 50 runs (spin-polarised): from 24 s (96 atoms, 4 k-points) to 1.9 min (160 atoms, 6 k-points) on 16 vCPUs (AMD EPYC), summing to 44 min.", "PBEsol+U single point (32 atoms, 24 k-points, spin-polarised): 32 s on 4 vCPUs (AMD EPYC).", "PBEsol+U single point (32 atoms, 120 k-points, spin-polarised): 36 s on 16 vCPUs (AMD EPYC).", "PBEsol+U relaxation (32 atoms, 24 k-points, spin-polarised, 6 steps): 19 s on 16 vCPUs (AMD EPYC).", "PBEsol+U single point with band energies, 3 runs (32 atoms, 120 k-points, spin-polarised): from 37 s (bands at 21 k-points) to 49 s (bands at 53 k-points) on 16 vCPUs (AMD EPYC), summing to 2.2 min.", "PBEsol+U DFPT permittivity and Born charges with their ground state (32 atoms, 24 k-points, further k-points of its own for the field's response, spin-polarised): 65 s on 16 vCPUs (AMD EPYC).", "phono3py and FourPhonon, phonon Boltzmann transport with three-phonon scattering and randomly sampled four-phonon processes, after a fit of force constants to given forces (32 atoms, 175 three-phonon q-points): 6.2 min on 16 vCPUs (Intel Xeon).", "Together these used 15 vCPU-hours."]}}